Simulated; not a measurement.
{"formula": "GaAlAs2", "space_group": "P-4m2", "property": "a dopant's or impurity's charge states, levels and formation energy", "of": {"defect": "Ni on Al's site"}, "series": ["Guests on Al's site in GaAlAs2 (P-4m2)", "Ni on Al's site in different crystals"], "results": {"r²SCAN": {"method": {"name": "r²SCAN supercell at one k-point, searched from several starting structures in PBEsol, corrected for its size, and set against HSE06's band edges, with the energies of the states that are stable or nearly so from a larger supercell of 96 atoms at four k-points", "program": "VASP 6.6.1 for the supercells and the alignment of the band edges, and our DFT code for the host's permittivities, gap in HSE06 and competing phases, with our own scripts for the search, the relaxations and the size correction", "known_error": "As it's run here, against 45 measured levels of 3d metals on a site (19 in Si or Ge), this method was 0.21 eV off on average, or 17% of the gap (101% at worst), and mostly too high, where guessing mid-gap is 24% off. Any that it didn't find in the gap (8) count as at its edge. That missed our pass mark, since it often mistook the change from one guest to another. As it's run here, 30 levels of 3d metals were 0.19 eV from measured ones on average, or 22% of their mean depth, and mostly too high. Any that it didn't find in the gap (1) count as at its edge. The tests of the method as it's run here weren't blind: the calculation, and our rules for which values count, were refined after results on those cases had been seen, though nothing was fitted to them. With earlier builds and no larger supercell, a blind test passed our mark on 28 levels of Ti to Cu, nearly all in tetrahedral semiconductors, whose depths were 0.18 eV from measured ones on average (21% of the mean depth), though both in gaps of over 3.5 eV were 0.8 eV too high. Formation energies were checked only for 8 interstitial 3d metals in Si, and were 0.43 eV (16%) from measured ones on average, and mostly too low.", "formation_energies": "They are VASP's, all lowered by 0.01 eV, which is our DFT code's difference from it on single points at a charge of −1, each with its own elements. That is because VASP's PAW files here are lighter."}, "values": {"host_band_gap_in_HSE06_eV": 1.85, "stable_charges": [0, -1, -2], "transition_levels": [{"charges": "0/-1", "above_valence_band_eV": 0.69, "below_conduction_band_eV": 1.16}, {"charges": "-1/-2", "above_valence_band_eV": 1.58, "below_conduction_band_eV": 0.26}], "formation_energy_with_fermi_level_at_valence_band_top_eV": {"+2": 1.88, "0": 1.52, "-1": 2.21, "-2": 3.79, "-3": 6.11}, "formation_energy_with_fermi_level_in_mid_gap_eV": 1.29, "growth_for_these_energies": {"favours_the_defect": "most", "chemical_potentials_from_elements_at_0_K_eV": {"Ni": -0.36, "Al": -1.02}, "in_equilibrium_with": ["solid NiAs₂ from the Materials Project", "solid Ni₁₁As₈ from the Materials Project", "solid AlAs from the Materials Project"]}, "unpaired_electrons": {"0": 3, "-1": 2, "-2": 1}, "capture_of_a_carrier": {"charge_before": 0, "captures": "electron", "zero_phonon_line_eV": 1.16, "relaxation_energy_eV": 0.06, "mean_phonon_energy_meV": null, "huang_rhys_factor": null, "classical_barrier_to_nonradiative_capture_eV": null, "emission_peak_if_radiative_eV": 1.1, "emission_width_at_300_K_eV": 0.13}}, "bader_charges": {"method": "Bader's partition of r²SCAN's density in our DFT code, on VASP's structures and spins, in units of e. They are usually much smaller than formal charges.", "by_the_cell's_charge": {"0": {"guest": 0.38, "atom_that_it_replaces": 2.11, "nearest_neighbours": [{"element": "As", "count": 4, "mean_charge": -1.0, "in_the_perfect_crystal": -1.45}]}, "−1": {"guest": 0.37, "atom_that_it_replaces": 2.11, "nearest_neighbours": [{"element": "As", "count": 4, "mean_charge": -1.07, "in_the_perfect_crystal": -1.45}]}, "−2": {"guest": 0.2, "atom_that_it_replaces": 2.11, "nearest_neighbours": [{"element": "As", "count": 4, "mean_charge": -1.08, "in_the_perfect_crystal": -1.45}]}}}, "second_code": {"method": "Our DFT code repeated the stable states in r²SCAN as single points on VASP's structures and spins, with its own PAW files and its own energies of the elements. It then searched each for a lower electronic state, with the spin free and the atoms held. The structures, the band edges, any change in a larger supercell and any hydrogen-like estimate are taken from the first calculation, so those aren't checked.", "levels_above_valence_band": {"(0/−1)": {"VASP_eV": 0.69, "dft_eV": 0.68, "difference_as_percent_of_the_gap": -0.6}, "(−1/−2)": {"VASP_eV": 1.58, "dft_eV": 1.6, "difference_as_percent_of_the_gap": 0.8}}, "formation_energy_from_the_elements_in_mid_gap": {"VASP_eV": 1.95, "dft_eV": 1.94, "difference_as_percent": -0.5}, "search_by_charge": {"0": "It found no state more than 0.05 eV lower.", "−1": "It found no state more than 0.05 eV lower.", "−2": "It found no state more than 0.05 eV lower."}}}, "HSE06": {"method": {"name": "HSE06 supercell at one k-point, with the atoms relaxed from where r²SCAN left them after a search in PBEsol, and corrected for its size, with r²SCAN's changes of energy in a larger supercell of 96 atoms at four k-points", "program": "Our DFT code, after the semilocal runs in VASP 6.6.1, with our own scripts for the search, the relaxations and the size correction", "known_error": "As it's run here, against 45 measured levels of 3d metals on a site (19 in Si or Ge), this method was 0.18 eV off on average, or 16% of the gap (101% at worst), where guessing mid-gap is 24% off. Any that it didn't find in the gap (7) count as at its edge. That missed our pass mark, since it often mistook the change from one guest to another. As it's run here, 30 levels of 3d metals were 0.18 eV from measured ones on average, or 21% of their mean depth. Any that it didn't find in the gap (5) count as at its edge. The tests of the method as it's run here weren't blind: the calculation, and our rules for which values count, were refined after results on those cases had been seen, though nothing was fitted to them."}, "values": {"host_band_gap_eV": 1.85, "stable_charges": [0, -1, -2], "transition_levels": [{"charges": "0/-1", "above_valence_band_eV": 0.37, "below_conduction_band_eV": 1.47}, {"charges": "-1/-2", "above_valence_band_eV": 1.58, "below_conduction_band_eV": 0.27}], "capture_of_a_carrier": {"charge_before": 0, "captures": "electron", "zero_phonon_line_eV": 1.47, "relaxation_energy_eV": 0.21, "mean_phonon_energy_meV": 22, "huang_rhys_factor": 9.6, "classical_barrier_to_nonradiative_capture_eV": 1.86, "emission_peak_if_radiative_eV": 1.26, "emission_width_at_300_K_eV": 0.25}}}, "DD-RSH-CAM": {"method": {"name": "DD-RSH-CAM supercell at one k-point, with the atoms relaxed from where r²SCAN left them after a search in PBEsol, and corrected for its size, with r²SCAN's changes of energy in a larger supercell of 96 atoms at four k-points", "program": "Our DFT code, after the semilocal runs in VASP 6.6.1, with our own scripts for the search, the relaxations and the size correction", "known_error": "As it's run here, against 42 measured levels of 3d metals on a site (19 in Si or Ge), this method was 0.23 eV off on average, or 19% of the gap (89% at worst), where guessing mid-gap is 24% off. Any that it didn't find in the gap (7) count as at its edge. That missed our pass mark, since it often mistook the change from one guest to another. It gave no value for 3 more. As it's run here, 27 levels of 3d metals were 0.44 eV from measured ones on average, or 51% of their mean depth. We count that as a miss. Any that it didn't find in the gap (7) count as at its edge. It gave no value for 3 more, which may be the harder ones. The tests of the method as it's run here weren't blind: the calculation, and our rules for which values count, were refined after results on those cases had been seen, though nothing was fitted to them."}, "values": {"host_band_gap_eV": 2.01, "stable_charges": [0, -1], "transition_levels": [{"charges": "0/-1", "above_valence_band_eV": 0.33, "below_conduction_band_eV": 1.68, "doubt": "Its hole may be widely spread, which in so small a cell makes it too deep"}]}}}, "agreement": "The functionals r²SCAN, HSE06 and DD-RSH-CAM agree that this defect can turn negative (an acceptor level), but not on its charges: in r²SCAN and HSE06 it is stable at a charge of 0, −1 and −2; in DD-RSH-CAM at 0 and −1. A level counts here however deep it is, and needn't dope the crystal. Of the levels that can be compared, (0/−1) differs most: r²SCAN, HSE06 and DD-RSH-CAM put it 37%, 20% and 16% of the way up their gaps, and differ by 21% of the gap. These results aren't independent: the hybrids start from r²SCAN's structures and spins, or from each other's, and try no other charge, and r²SCAN takes HSE06's band edges.", "formation_energy_from_the_elements_in_mid_gap": {"about": "The guest comes from its element at 0 K, and any atom that it replaces returns to its own, so no compound limits their chemical potentials. The Fermi level is in the middle of HSE06's gap, and each method has its own lowest charge there. The elements have r²SCAN's structures and magnetic orders in each method, but for weak moments and moves worth under 0.05 eV, and any change that r²SCAN found in a larger supercell is added in each. Unless it's noted otherwise, the r²SCAN and rev-vdW-DF2 values are VASP's, shifted by our DFT code's difference from it on single points in r²SCAN. The HSE06 value comes from the same code and supercells as its levels, with no dispersion forces. The rev-vdW-DF2 value comes from single points in VASP on r²SCAN's structures and spins, at each charge within 0.5 eV of the lowest in r²SCAN. HSE06's and rev-vdW-DF2's formation energies haven't been checked against measurements. HSE06's value rests on elemental Ni, and a hybrid is poorly suited to a magnetic metal.", "r²SCAN": {"program": "VASP, shifted towards our DFT code", "charge": -1, "energy_eV": 1.94}, "HSE06": {"program": "our DFT code", "charge": -1, "energy_eV": 1.48, "by_charge_with_fermi_level_at_valence_band_top_eV": {"0": 2.03, "−1": 2.4, "−2": 3.98}}, "rev-vdW-DF2": {"program": "VASP, shifted towards our DFT code", "charge": -1, "energy_eV": 1.94}, "agreement": {"on_the_sign": "they agree", "spread_eV": 0.46, "spread_as_percent_of_the_mean_size": 26}}, "explaining_quantities": {"about": "These are for the first supercell, and the charges that came out stable, except those whose energy is only an estimate. Each functional relaxes from the last one's structure, and stops once it's predicted to gain under 8 meV more (16 in r²SCAN, after its first step), so distances may be a few hundredths of an Å off its own minimum, or still the last one's. One k-point can split bonds that should be equal, by as much as 6% for a soft centre in a narrow gap, and so a splitting of that size doesn't show a real distortion. A guest's move off its site may be false too. Orbitals are Kohn–Sham ones at the supercell's one k-point, which misses the band edges, and count from that functional's own valence-band top with no correction for the cell's charge, so they aren't transition levels. The nearest atoms needn't all be bonded.", "host_band_edges_on_r²SCAN's_structure_with_the_mean_potentials_aligned": {"r²SCAN": {"valence_band_top_eV": 0.0, "conduction_band_bottom_eV": 1.45}, "HSE06": {"valence_band_top_eV": -0.2, "conduction_band_bottom_eV": 1.65}}, "host_static_permittivity_in_r²SCAN_principal_values": [11.8, 11.8, 11.8], "r²SCAN": {"moments_and_shares": "within VASP's atomic spheres", "nearest_atoms_of_the_replaced_atom_Å": {"As": [2.45, 2.45, 2.46, 2.45]}, "by_charge": {"0": {"nearest_atoms_Å": {"As": [2.35, 2.35, 2.36, 2.36]}, "guest_off_its_site_Å": 0.04, "largest_move_of_a_host_atom_Å": 0.13, "the_cell's_moment_μB": 3, "moment_on_the_guest_μB": 1.27, "highest_filled_orbital": {"eV": 0.11, "percent_on_the_guest": 13}, "lowest_empty_orbital": {"eV": 0.58, "percent_on_the_guest": 62}}, "-1": {"nearest_atoms_Å": {"As": [2.34, 2.34, 2.36, 2.37]}, "guest_off_its_site_Å": 0.11, "largest_move_of_a_host_atom_Å": 0.16, "the_cell's_moment_μB": 2, "moment_on_the_guest_μB": 1.16, "highest_filled_orbital": {"eV": 0.21, "percent_on_the_guest": 15}, "lowest_empty_orbital": {"eV": 1.06, "percent_on_the_guest": 70}}, "-2": {"nearest_atoms_Å": {"As": [2.32, 2.32, 2.32, 2.33]}, "guest_off_its_site_Å": 0.06, "largest_move_of_a_host_atom_Å": 0.17, "the_cell's_moment_μB": 1, "moment_on_the_guest_μB": 0.73, "highest_filled_orbital": {"eV": 1.05, "percent_on_the_guest": 72}, "lowest_empty_orbital": {"eV": 1.6, "percent_on_the_guest": 73}}}}, "HSE06": {"moments_and_shares": "Hirshfeld's and Voronoi's, in our DFT code", "nearest_atoms_of_the_replaced_atom_Å": {"As": [2.45, 2.45, 2.46, 2.45]}, "by_charge": {"0": {"nearest_atoms_Å": {"As": [2.37, 2.37, 2.39, 2.39]}, "guest_off_its_site_Å": 0.07, "largest_move_of_a_host_atom_Å": 0.13, "the_cell's_moment_μB": 3, "moment_on_the_guest_μB": 1.52, "highest_filled_orbital": {"eV": -0.01, "percent_on_the_guest": 4}, "lowest_empty_orbital": {"eV": 0.63, "percent_on_the_guest": 18}}, "-1": {"nearest_atoms_Å": {"As": [2.39, 2.39, 2.4, 2.4]}, "guest_off_its_site_Å": 0.11, "largest_move_of_a_host_atom_Å": 0.12, "the_cell's_moment_μB": 2, "moment_on_the_guest_μB": 1.47, "highest_filled_orbital": {"eV": 0.06, "percent_on_the_guest": 4}, "lowest_empty_orbital": {"eV": 1.92, "percent_on_the_guest": 58}}, "-2": {"nearest_atoms_Å": {"As": [2.37, 2.37, 2.37, 2.4]}, "guest_off_its_site_Å": 0.07, "largest_move_of_a_host_atom_Å": 0.13, "the_cell's_moment_μB": 1, "moment_on_the_guest_μB": 0.92, "highest_filled_orbital": {"eV": 0.63, "percent_on_the_guest": 41}, "lowest_empty_orbital": {"eV": 2.57, "percent_on_the_guest": 4}}}}, "DD-RSH-CAM": {"moments_and_shares": "Hirshfeld's and Voronoi's, in our DFT code", "nearest_atoms_of_the_replaced_atom_Å": {"As": [2.45, 2.45, 2.45, 2.45]}, "by_charge": {"0": {"nearest_atoms_Å": {"As": [2.46, 2.46, 2.47, 2.48]}, "guest_off_its_site_Å": 0.07, "largest_move_of_a_host_atom_Å": 0.08, "the_cell's_moment_μB": 3, "moment_on_the_guest_μB": 1.9, "highest_filled_orbital": {"eV": -0.05, "percent_on_the_guest": 2}, "lowest_empty_orbital": {"eV": 0.48, "percent_on_the_guest": 4}}, "-1": {"nearest_atoms_Å": {"As": [2.46, 2.46, 2.47, 2.47]}, "guest_off_its_site_Å": 0.09, "largest_move_of_a_host_atom_Å": 0.08, "the_cell's_moment_μB": 2, "moment_on_the_guest_μB": 1.85, "highest_filled_orbital": {"eV": 0.01, "percent_on_the_guest": 3}, "lowest_empty_orbital": {"eV": 2.61, "percent_on_the_guest": 4}}}}}, "structure": {"host": {"relaxed_in": "r²SCAN", "relaxed_by": "our DFT code", "cell": {"a": 4.014, "c": 5.669}, "sites": [["Ga", "1a", 0, 0, 0], ["Al", "1c", 0.5, 0.5, 0.5], ["As", "2g", 0, 0.5, 0.2507]], "starting_structure": "an ordered model of a disordered alloy, made by putting other elements into a structure from the Materials Project or the Crystallography Open Database and relaxing it with the learned potential PET-OMat"}, "defect_in_r²SCAN": {"supercell_vectors_Å": [[-4.014, -8.028, -5.669], [4.014, -8.028, 5.669], [-8.028, 4.014, 5.669]], "the_16_nearest_atoms_from_the_guest_by_charge_Å": {"0": [["As", 1.9, -0.01, -1.38], ["As", -1.91, 0.0, -1.38], ["As", -0.02, 1.95, 1.32], ["As", -0.01, -1.96, 1.32], ["Ga", 1.98, 1.99, 2.77], ["Ga", 1.98, -2.01, 2.77], ["Ga", -2.0, 2.0, 2.78], ["Ga", -2.0, -2.01, 2.78], ["Al", 3.98, -0.01, -0.04], ["Al", -3.98, 0.0, -0.03], ["Ga", 1.99, 1.98, -2.84], ["Ga", 1.98, -2.0, -2.85], ["Ga", -2.0, -1.99, -2.85], ["Ga", -1.99, 1.99, -2.85], ["Al", 0.0, 4.01, -0.04], ["Al", -0.01, -4.01, -0.05]], "-1": [["As", -2.0, 0.0, -1.23], ["As", 2.02, 0.0, -1.2], ["As", 0.02, 1.88, 1.43], ["As", 0.03, -1.89, 1.43], ["Ga", 2.03, 1.97, -2.67], ["Ga", -2.0, 1.98, -2.68], ["Ga", 2.03, -1.97, -2.67], ["Ga", -2.01, -1.97, -2.69], ["Al", 0.02, -3.97, 0.12], ["Al", 0.0, 3.97, 0.13], ["Ga", -1.95, -1.99, 2.89], ["Ga", -1.94, 1.99, 2.9], ["Al", -4.03, 0.01, 0.1], ["Ga", 1.98, 2.0, 2.9], ["Ga", 1.99, -2.0, 2.9], ["Al", 4.07, 0.0, 0.1]], "-2": [["As", -1.93, 0.02, -1.29], ["As", 0.0, -1.85, 1.4], ["As", 1.93, 0.03, -1.29], ["As", 0.0, 1.88, 1.38], ["Ga", -2.02, -1.93, -2.75], ["Al", -0.01, -3.92, 0.09], ["Ga", 2.03, -1.92, -2.75], ["Ga", -2.03, 1.96, -2.76], ["Ga", 2.03, 1.96, -2.76], ["Al", -0.01, 3.96, 0.07], ["Al", -3.98, 0.02, 0.02], ["Al", 3.99, 0.03, 0.01], ["Ga", -1.94, 2.02, 2.85], ["Ga", -1.95, -2.0, 2.86], ["Ga", 1.94, -2.01, 2.86], ["Ga", 1.94, 2.04, 2.85]]}}}, "notes": {"on all the methods": ["Charges from +3 to −3 were calculated, in a supercell of 48 atoms whose images lie 10.6 Å apart. There, at one mean-value k-point, away from Γ, VASP relaxed 67 defect structures with PBEsol, and then, with r²SCAN, the best at each charge that the defect held. A relaxation stops, often at its first step in the second functional, once it is predicted to gain under 4 meV more in the first or 8 meV in the second (16 after its first step), and that gain is counted. One that runs out of steps may have up to 50 meV left. The size correction (after Kumagai and Oba) uses a static permittivity of 11.8. Of the structures in PBEsol, 32 began from random distortions, at charges of +2, +1, 0, −1, −2 and −3. Where PBEsol left other forms near the best there, the lowest few were relaxed in r²SCAN too. That stage found no clearly lower state that is counted.", "Only the nearest neighbours are listed, so longer bonds may be left out.", "Every value leaves out spin–orbit coupling, which in r²SCAN narrows the host's gap by 0.10 eV (7%).", "The host was relaxed with its symmetry kept. On a coarser k-mesh that both codes took, VASP's gap with the supercell's PAW files differs from our DFT code's in HSE06 by −0.003 eV (−0.2%), and in DD-RSH-CAM by −0.003 eV (−0.2%).", "DD-RSH-CAM's share of exact exchange comes from the electronic permittivity in r²SCAN, and wasn't made self-consistent. Fitted to the screening in the random-phase approximation on r²SCAN's bands, its inverse range is 1.20 Å⁻¹.", "The search can still miss a lower structure. In 91 settled defects of a random sample, twelve further random starting structures at each charge that they held lowered the least energy at some Fermi level by over 0.1 eV in 11, in r²SCAN's first supercell. The median of those falls was 0.4 eV (17% of the gap), and the largest 1.9 eV. Counting unstable charges too, 27 of 424 states fell by over 0.1 eV. This record's values include no such further random structures.", "To scale any error here, 0.1 eV is 5.4% of this crystal's gap in HSE06. The tests and other runs of ours that the methods' notes cite mostly used earlier builds of the programs."], "on r²SCAN": ["Aligned by the mean electrostatic potential, HSE06's valence-band top lies 0.20 eV below r²SCAN's, and its conduction-band bottom 0.19 eV above r²SCAN's, whose gap is 1.45 eV with the supercell's settings. Unless it is said below, a deep level stays put while those edges move, so its depth changes by that edge's shift.", "With r²SCAN, VASP also relaxed the states that are stable or nearly so in a larger supercell, of 96 atoms whose images lie 13.9 Å apart, and corrected them likewise. That changed their energies by +0.23 eV at +2, +0.28 eV at +1, +0.06 eV at 0, +0.06 eV at −1 and 0.00 eV at −2. In that cell they and the perfect crystal were last relaxed with four k-points in place of one, which by itself changed their energies by up to 0.18 eV, except that a state with a trapped or a widely spread carrier kept one, and takes that change from a state without it. The results include those changes, while the structures and the relaxation that follows a capture are the first cell's. Any other charge takes the change of the nearest one that was repeated. Counting from the valence-band top, the first cell alone gave (+1/0) at 0.04 eV; (0/−1) at 0.69 eV; (−1/−2) at 1.64 eV.", "No positive state was found to be stable in the gap (though the crossing (+1/0) lies only 0.19 eV inside the valence band).", "At a charge of −1, with two unpaired electrons and 73% of the atoms' spin on one Ni, it has 4 As at 2.35 Å, where Al had 4 As at 2.45 Å. At a charge of −2, with one unpaired electron and 83% of the atoms' spin on one Ni, it has 4 As at 2.32 Å, where Al had 4 As at 2.45 Å. At a charge of 0, with three unpaired electrons and 58% of the atoms' spin on one Ni, it has 4 As at 2.35 Å, where Al had 4 As at 2.45 Å.", "These energies put the crystal 4 meV per atom above its competing phases of other formulas, which is within the functional's error, so it is taken as level with them, which narrows the chemical potentials' range or fixes them.", "At a charge of 0 the defect can capture an electron from the conduction-band bottom, which frees 1.16 eV. The atoms then move, by 1.8 amu^½ Å in mass-weighted distance, and give 0.06 eV to phonons, so the emission peaks at 1.10 eV. Of that relaxation, 0.04 eV is the correction for the cell's size, mostly for the ions' polarisation beyond it. The motion and its forces are only those within the cell. They relax too little within the cell for the phonons' energy to be told from noise, but by a classical estimate the band is 0.13 eV wide at half its height at 300 K. As it came, that energy is 68 meV, for a Huang–Rhys factor of 0.8, which is only for information. The two states' parabolas cross 5.3 eV up, which is the classical barrier to capture without light. Any error in HSE06's gap passes into these energies. The two charges' structures weren't found in matching places and orientations, and copies that are alike in the crystal can differ in energy in this supercell at its one k-point. So the final state was relaxed again from its copy nearest the initial structure, and ended 0.13 eV higher. The forces lead towards that copy, so the relaxation and distance above are to it. This isn't the light of a transition within Ni's own d or f shells, which wasn't calculated. With so little relaxation the barrier can't be told from noise either. In our tests of an earlier version of this method in GaN, emission peaks were 0.15 to 0.9 eV too low, or 4 to 26% of its gap. This capture's relaxation rests on one k-point in the first supercell, and has no usable check on more. ", "Where Ni has a partly filled d or f shell, its levels are less sure, since r²SCAN misplaces such a shell. That near the conduction-band bottom, and at so high a charge, (−1/−2) may not lie in the gap at all, given the error of the correction for the cell's size.", "These numbers aren't settled, and are only for information. With the Fermi level at the valence-band top, the formation energy came out at 1.71 eV at a charge of +1.", "With the Fermi level at the valence-band top, the formation energy is 2.67 eV at a charge of +3. By these runs that charge is never stable, and in a larger cell the defect may not keep it.", "At a charge of +2, where it isn't stable, the last carriers may be the band's own, which only so small a cell holds near the defect. The size correction reaches 1.5 eV in the first supercell, so the energy at a charge of −3 is less sure.", "The chemical potentials rest on energies at 0 K in r²SCAN, by our DFT code, of the elements, the host and any competing phases, each relaxed within its symmetry and searched for lower magnetic states in small cells. Those phases were picked from lists of known and predicted crystals by earlier calculations and learned potentials' estimates, so one may have been missed. Unmeasured cells that seem to be only the host with a little of the guest weren't counted."], "on HSE06": ["Our DFT code then relaxed the perfect cell and nine of the defect's structures in HSE06, on the same lattice. The perfect cell's atoms hardly moved. The valence-band top and the gap of 1.85 eV are HSE06's by our DFT code for the crystal's own cell, whose atoms were relaxed likewise, but on a k-mesh and with its symmetry kept. That hardly changed the gap.", "At each structure's end our DFT code searched for a lower electronic state, with the net spin free. The atoms were held in that search, so it can miss a state that is lower only once they have moved. At a charge of +3 it found a state 0.04 eV lower, with a net moment of 0.0 μB, which isn't counted, since a carrier is in a band or a wide orbital there, which gains too much by exchange with itself in so small a cell. At a charge of +1 it found a state 0.12 eV lower, with a net moment of 0.0 μB, which isn't counted, since a carrier is in a band or a wide orbital there, which gains too much by exchange with itself in so small a cell.", "With r²SCAN, VASP also relaxed the states that are stable or nearly so in a larger supercell, of 96 atoms whose images lie 13.9 Å apart, and corrected them likewise. That changed their energies by +0.23 eV at +2, +0.28 eV at +1, +0.06 eV at 0, +0.06 eV at −1 and 0.00 eV at −2. In that cell they and the perfect crystal were last relaxed with four k-points in place of one, which by itself changed their energies by up to 0.18 eV, except that a state with a trapped or a widely spread carrier kept one, and takes that change from a state without it. HSE06 wasn't run in that cell, and its energies at those charges are given the same changes. Any other charge takes the change of the nearest one that was repeated.", "As the Fermi level rises through the gap, the defect's charge goes from 0 to −1, then −2. (0/−1) lies 0.37 eV above the valence-band top and 1.47 eV below the conduction-band bottom. (−1/−2) lies 1.58 eV above the valence-band top and 0.27 eV below the conduction-band bottom. No positive state was found to be stable in the gap (though the crossing (+2/0) lies only 0.28 eV inside the valence band).", "Counting from the valence-band top, the study from r²SCAN's energies, in the same gap, has (0/−1) at 0.69 eV; (−1/−2) at 1.58 eV.", "At a charge of −1, with two unpaired electrons and 74% of the atoms' spin on one Ni, it has 4 As at 2.39 Å, where Al had 4 As at 2.45 Å. At a charge of 0, with three unpaired electrons and 51% of the atoms' spin on one Ni, it has 4 As at 2.38 Å, where Al had 4 As at 2.45 Å. At a charge of −2, with one unpaired electron and 89% of the atoms' spin on one Ni, it has 4 As at 2.37 to 2.40 Å, where Al had 4 As at 2.45 Å.", "The defect's own relaxation in HSE06 gained 0.02 eV at +3, 0.04 eV at +2, 0.01 eV at +1, 0.03 eV at 0, 0.05 eV at −1, 0.06 eV at −2 and 0.01 eV at −3.", "At a charge of 0 the defect can capture an electron from the conduction-band bottom, which frees 1.47 eV. The atoms then move, by 3.0 amu^½ Å in mass-weighted distance, and give 0.21 eV to phonons, so the emission peaks at 1.26 eV. Of that relaxation, 0.04 eV is the correction for the cell's size, mostly for the ions' polarisation beyond it. The motion and its forces are only those within the cell. By the forces that set off that motion, the phonons' mean energy is 22 meV, and so the Huang–Rhys factor is 9.6. That makes the band 0.16 eV wide at half its height in the cold, and 0.25 eV at 300 K. The two states' parabolas cross 1.9 eV up, which is the classical barrier to capture without light. Any error in HSE06's gap passes into these energies. Stiff modes rule the phonons' mean energy, so the Huang–Rhys factor is a lower bound. This isn't the light of a transition within Ni's own d or f shells, which wasn't calculated. This hybrid's light, as it's calculated here, wasn't checked against measurement. This capture's relaxation rests on one k-point in the first supercell, and has no usable check on more. ", "Where Ni has a partly filled d or f shell, its levels are less sure, since its starting structures and spins come from semilocal functionals, and a hybrid too can misplace such a shell. That near the conduction-band bottom, and at so high a charge, (−1/−2) may not lie in the gap at all, given the error of the correction for the cell's size."], "on DD-RSH-CAM": ["Our DFT code then relaxed the perfect cell and nine of the defect's structures in DD-RSH-CAM, on the same lattice. The perfect cell's atoms moved by up to 0.01 Å, which gained 0.01 eV, and the defect's structures were given the same moves beforehand. The valence-band top and the gap of 2.01 eV are DD-RSH-CAM's by our DFT code for the crystal's own cell, whose atoms were relaxed likewise, but on a k-mesh and with its symmetry kept. That narrowed the gap by 0.01 eV. DD-RSH-CAM's share of exact exchange falls from 100% at short range to 10% at long range, which is the inverse of the crystal's electronic permittivity, and is half way between at 0.4 Å.", "A carrier is widely spread in the hybrid. In so small a cell such a hole's exchange with itself and the size correction tend to make its level too deep, and it may really be shallow.", "At each structure's end our DFT code searched for a lower electronic state, with the net spin free. The atoms were held in that search, so it can miss a state that is lower only once they have moved. At a charge of +1 it found a state 1.80 eV lower, with a net moment of 2.0 μB, which isn't counted, since a carrier is in a band or a wide orbital there, which gains too much by exchange with itself in so small a cell. At a charge of −3 that search didn't finish.", "With r²SCAN, VASP also relaxed the states that are stable or nearly so in a larger supercell, of 96 atoms whose images lie 13.9 Å apart, and corrected them likewise. That changed their energies by +0.23 eV at +2, +0.28 eV at +1, +0.06 eV at 0, +0.06 eV at −1 and 0.00 eV at −2. In that cell they and the perfect crystal were last relaxed with four k-points in place of one, which by itself changed their energies by up to 0.18 eV, except that a state with a trapped or a widely spread carrier kept one, and takes that change from a state without it. DD-RSH-CAM wasn't run in that cell, and its energies at those charges are given the same changes. Any other charge takes the change of the nearest one that was repeated.", "As the Fermi level rises through the gap, the defect's charge goes from 0 to −1. (0/−1) lies 0.33 eV above the valence-band top and 1.68 eV below the conduction-band bottom. No positive state was found to be stable in the gap.", "Counting from the valence-band top, the study from r²SCAN's energies, in HSE06's gap of 1.8 eV, has (0/−1) at 0.69 eV; (−1/−2) at 1.58 eV. That puts (0/−1) 1.16 eV and (−1/−2) 0.26 eV below HSE06's conduction-band bottom.", "At a charge of −1, with two unpaired electrons and 93% of the atoms' spin on one Ni, it has 4 As at 2.46 Å, where Al had 4 As at 2.45 Å. At a charge of 0, with three unpaired electrons and 63% of the atoms' spin on one Ni, it has 4 As at 2.47 Å, where Al had 4 As at 2.45 Å.", "In DD-RSH-CAM some of the charge is in a band at a charge of +3 and +2, so those are left out.", "The defect's own relaxation in DD-RSH-CAM gained 0.22 eV at +1, 0.29 eV at 0, 0.27 eV at −1, 0.15 eV at −2 and 0.01 eV at −3. At a charge of 0 a carrier has a wide orbital, which in so small a cell gains up to 0.19 eV too much by exchange with itself, so it may be bound that much less.", "The following capture's numbers are only for information, and aren't settled, since a carrier has a wide orbital, which so small a cell confines. At a charge of 0 the defect can capture an electron from the conduction-band bottom, which frees 1.68 eV. The atoms then move, by 2.5 amu^½ Å in mass-weighted distance, and give 0.13 eV to phonons, so the emission peaks at 1.56 eV. Of that relaxation, 0.03 eV is the correction for the cell's size, mostly for the ions' polarisation beyond it. The motion and its forces are only those within the cell. By the forces that set off that motion, the phonons' mean energy is 22 meV, and so the Huang–Rhys factor is 5.6. That makes the band 0.13 eV wide at half its height in the cold, and 0.20 eV at 300 K. The two states' parabolas cross 4.8 eV up, which is the classical barrier to capture without light. Any error in DD-RSH-CAM's gap passes into these energies.", "Where Ni has a partly filled d or f shell, its levels are less sure, since its starting structures and spins come from semilocal functionals, and a hybrid too can misplace such a shell."]}, "run_times": ["HSE06 single point, with a search for lower states, in our DFT code, 2 runs (48 atoms): 235 to 1,750 s each on 8 vCPUs (Intel Xeon).", "HSE06 relaxation, with a search for lower states, in our DFT code, 11 runs (48 atoms): 103 to 1,968 s each on 8 vCPUs (AMD EPYC, Intel Xeon).", "HSE06 band edges of the host in our DFT code, 2 runs (4 atoms): 6 to 10 s each on 16 vCPUs (AMD EPYC, Intel Xeon).", "HSE06 relaxation of the host's own cell in our DFT code (4 atoms): 9 s on 8 vCPUs (AMD EPYC).", "DD-RSH-CAM single point, with a search for lower states, in our DFT code, 2 runs (48 atoms): 261 to 3,091 s each on 8 vCPUs (AMD EPYC).", "DD-RSH-CAM relaxation, with a search for lower states, in our DFT code, 11 runs (48 atoms): 252 to 10,135 s each on 8 vCPUs (AMD EPYC, Intel Xeon).", "DD-RSH-CAM band edges of the host in our DFT code, 2 runs (4 atoms): 14 to 33 s each on 16 vCPUs (AMD EPYC, Intel Xeon).", "DD-RSH-CAM relaxation of the host's own cell in our DFT code (4 atoms): 11 s on 8 vCPUs (AMD EPYC).", "HSE06 single point of a reference in our DFT code, 2 runs (1 atoms): 7 to 94 s each on 8 vCPUs (AMD EPYC).", "r²SCAN single point, with a search for lower states, in our DFT code, 4 runs (48 atoms): 81 to 254 s each on 8 vCPUs (AMD EPYC, Intel Xeon).", "r²SCAN single point of a reference in our DFT code, 2 runs (1 atoms): 4 s each on 8 vCPUs (AMD EPYC)."]}